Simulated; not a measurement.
{"formula": "AgCuAl2Te4", "space_group": "I-4", "property": "Raman spectrum", "method": {"name": "harmonic modes at Γ, from force constants by displacements in r²SCAN+rVV10, and Born charges and Raman tensors by perturbation theory in r²SCAN, with Placzek's formula for a powder's areas at 532 nm and 300 K, off resonance", "program": "The DFT code, with our own scripts for the modes, their symmetries and their areas", "known_error": "In our tests on 40 insulators, half of 110 measured Raman lines were met within 1.4%, and nine in ten within 7%; the line of largest area was the one that is measured strongest in 8 of 10 crystals (whose spectra we took from memory), and no efficiency was set against a measured one."}, "notes": ["Strongest means of largest area. Widths aren't calculated, and a narrow line may stand taller.", "Copper's filled 3d levels lie too high in r²SCAN, which often makes the gap far too narrow, so the electrons' response may be several times too large.", "Stability away from Γ wasn't calculated.", "The values leave out spin–orbit coupling.", "The remaining notes are on the crystal's structure and ground state.", "r²SCAN+rVV10 puts Cu's and Ag's filled d levels too high, so such a compound's gap is typically 0.6 to 1.1 eV too narrow, and can close.", "With spin–orbit coupling a gap in r²SCAN+rVV10 is usually too narrow, so it needn't be nearer the real one than the gap without."], "caution": "Some of these results are doubtful; see the notes after them.", "values": {"lines_allowed_by_symmetry": 15, "strongest_line_cm-1": 134, "strongest_line_percent_of_area": 59, "strongest_line_efficiency_1e-9_per_cm_per_sr": 3200, "total_efficiency_1e-9_per_cm_per_sr": 5500, "lines": [{"frequency_cm-1": 43, "symmetry": "E", "area_percent_of_strongest": null, "kinetic_energy_and_motion": "Te 49%, Ag 34%"}, {"frequency_cm-1": 63, "symmetry": "B", "area_percent_of_strongest": 3, "kinetic_energy_and_motion": "Ag 49%, Te 43%"}, {"frequency_cm-1": 76, "symmetry": "B", "area_percent_of_strongest": 6, "kinetic_energy_and_motion": "Te 53%, Cu 37%"}, {"frequency_cm-1": 82, "symmetry": "E", "area_percent_of_strongest": 9, "kinetic_energy_and_motion": "Te 72%"}, {"frequency_cm-1": 130, "symmetry": "E", "area_percent_of_strongest": 8, "kinetic_energy_and_motion": "Ag 42%, Te 41%"}, {"frequency_cm-1": 131, "symmetry": "A", "area_percent_of_strongest": 4, "kinetic_energy_and_motion": "Te 100%"}, {"frequency_cm-1": 134, "symmetry": "A", "area_percent_of_strongest": 100, "kinetic_energy_and_motion": "Te 100%"}, {"frequency_cm-1": 144, "symmetry": "B", "area_percent_of_strongest": 2, "kinetic_energy_and_motion": "Te 63%, Ag 32%"}, {"frequency_cm-1": 149, "symmetry": "A", "area_percent_of_strongest": 3, "kinetic_energy_and_motion": "Te 100%"}, {"frequency_cm-1": 158, "symmetry": "E", "area_percent_of_strongest": 18, "kinetic_energy_and_motion": "Cu 51%, Te 44%; stretches Cu–Te"}, {"frequency_cm-1": 158, "symmetry": "B", "area_percent_of_strongest": 14, "kinetic_energy_and_motion": "Cu 51%, Te 47%; stretches Cu–Te"}, {"frequency_cm-1": 284, "symmetry": "B", "area_percent_of_strongest": "<1", "kinetic_energy_and_motion": "Al 82%, Te 18%; stretches Al–Te"}, {"frequency_cm-1": 293, "symmetry": "E", "area_percent_of_strongest": "<1", "kinetic_energy_and_motion": "Al 84%, Te 15%; stretches Al–Te"}, {"frequency_cm-1": 315, "symmetry": "E", "area_percent_of_strongest": 1, "kinetic_energy_and_motion": "Al 91%; stretches Al–Te"}, {"frequency_cm-1": 325, "symmetry": "B", "area_percent_of_strongest": "<1", "kinetic_energy_and_motion": "Al 92%; stretches Al–Te"}], "optical_modes_by_where_symmetry_allows_them": {"Raman": "3A", "Raman and infrared": "6B + 6E"}, "mean_electronic_permittivity": 8.16}, "structure": {"cell": {"a": 6.16, "c": 12.05}, "sites": [["Ag", "2a", 0, 0, 0], ["Cu", "2c", 0, 0.5, 0.25], ["Al", "2b", 0, 0, 0.5], ["Al", "2d", 0, 0.5, 0.75], ["Te", "8g", 0.2372, 0.2445, 0.3692]], "relaxed_in": "r²SCAN+rVV10", "starting_structure": "a calculated one from the Open Quantum Materials Database"}, "ground_state": {"method": "r²SCAN+rVV10", "program": "dft", "energy_above_hull_meV_per_atom": 7, "magnetic_order": "none"}, "notes_on_the_results": {"notes": ["Its lines under 50 cm⁻¹ aren't counted among the strongest, in the shares or in the efficiencies. They lie close to the laser's own line, and their areas go nearly as the inverse square of an unsure frequency. As calculated, and in percent of the strongest line above 50 cm⁻¹, the area is 13 at 43 cm⁻¹.", "With a least direct gap of only 1.59 eV in r²SCAN+rVV10, the Raman strengths are rough, and in our test a gap of 1.2 eV gave ZnO the wrong strongest line. They grow fast as a gap narrows, so any error in the gap shows in them, and a laser of 2.33 eV that is near the real gap, or above it, gives other strengths, by resonance.", "Polar modes are given at their transverse frequencies, with only the Raman area that is scattered within about 15 cm⁻¹ of those. Their longitudinal and oblique waves scatter at other frequencies, up to 331 cm⁻¹, and are left out of the lines, the total and the shares."]}, "run_times": {"this_property": ["r²SCAN+rVV10 finite-difference Γ-point phonons with their ground state (8 atoms, 75 k-points): 54 s on 16 vCPUs (AMD EPYC).", "r²SCAN DFPT permittivity and Born charges with their ground state (8 atoms, 75 k-points, 6×6×6 k-mesh for the density and further k-points of its own for the field's response): 44 s on 16 vCPUs (AMD EPYC).", "r²SCAN DFPT Raman tensors and χ⁽²⁾ with their ground state (8 atoms, 4×4×4 k-mesh, 7×7×7 k-mesh for the density and further k-points of its own for the field's response): 8.0 min on 16 vCPUs (AMD EPYC).", "Together these used 2.6 vCPU-hours."]}}